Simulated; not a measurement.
{"formula": "WP2", "space_group": "C2/m", "property": "Seebeck coefficient against doping and temperature", "of": {"carriers": "holes"}, "method": {"name": "Boltzmann equation at a constant relaxation time, on HSE06's bands with spin–orbit coupling, as our own script fitted them to its levels and r²SCAN's", "program": "The DFT code and BoltzTraP2 26.3.1", "known_error": "In our tests on five undoped semimetals at 300 K, it had the wrong sign in two, and missed the measured coefficients by 8 to 79 μV/K, while it gave another, Fe₂VAl, a false gap of about 1 eV. In later tests with the DFT code on ScAs and WSi₂, whose bands overlap by over 1 eV, it had the right signs, and missed their small coefficients by up to 7 μV/K. Our only test on a doped crystal whose bands overlap by over 0.1 eV in r²SCAN was Cu₃SbSe₄, which is really a semiconductor, and there it missed measured coefficients by up to 370 μV/K."}, "notes": ["Each mass is that of one parabolic band with as many holes and the same conductivity or Seebeck coefficient. Those are of the holes alone, and count the undoped crystal's own among them.", "The values without an axis are for grains of all orientations side by side. In so low a symmetry the axes are the conductivity's principal ones, which are found anew at each doping and temperature.", "While one sign of carrier conducts, the coefficient depends on how the relaxation time changes with energy, and not on its length. The second set of values has scattering in proportion to the density of states, which in doped crystals missed measurements by more, nearly always falling short, and sometimes had the wrong sign. Among undoped semimetals it had the measured sign in CoSi, NbP, NbAs, TaAs and ScAs, but on r²SCAN's bands not in Fe₂VAl.", "Doping only moves the Fermi level in the static crystal's bands, which is crude at 10²¹ per cm³. Phonon drag and polarons are left out, and whether the crystal can be so doped or so heated isn't calculated.", "The remaining notes are on the crystal's structure and ground state.", "A real form can lie above another if it is made at high pressure or temperature. DFT can also misrank two forms, as r²SCAN puts rutile above anatase, and hcp Co above bcc."], "caution": "Some of these results are doubtful; see the notes after them.", "values": {"seebeck_coefficient_microvolt_per_K": null}, "structure": {"cell": {"a": 8.483, "b": 3.19, "c": 7.476, "beta": 119.28}, "sites": [["W", "4i", 0.158, 0, 0.2067], ["P", "4i", 0.1385, 0, 0.5252], ["P", "4i", 0.4, 0, 0.0991]], "relaxed_in": "r²SCAN", "starting_structure": "a measured one from the Crystallography Open Database"}, "ground_state": {"method": "r²SCAN", "program": "dft", "energy_above_hull_meV_per_atom": 36, "magnetic_order": "none"}, "notes_on_the_results": {"notes": ["The interpolation misses further points by about 16 meV, which is more than our check allows. So the figures are only a guide, and aren't counted as this crystal's values.", "The bands are r²SCAN's, corrected by a fit to HSE06's own levels at 76 k-points. Near the edges the fit misses a point that is left out of it by about 5 meV, on average.", "The bands have an overlap of 0.67 eV, against an overlap of 0.71 eV in r²SCAN with spin–orbit coupling. A narrow gap or an overlap can change much with the method, and these results with it.", "Within 0.3 eV of their top, the valence bands have maxima at the zone-boundary point k = (0.5, 0.5, 0) (2 valleys). Here k is in the reciprocal axes of the conventional cell. Valleys with a barrier of under 15 meV between them count as one.", "BoltzTraP2 interpolated the bands from 667 k-points that symmetry leaves distinct, and misses further points in and around the overlap by about 16 meV.", "If the real crystal has a gap, even HSE06 may leave it too narrow or closed, since the structure was relaxed without one, which can move the bonds that set it.", "The undoped crystal's own electrons and holes change the coefficient by 10 μV/K or more up to 10²¹ per cm³ at 300 K, up to 10²¹ at 600 K and up to 10²¹ at 900 K, and the second set's often at heavier doping and lower temperature too. Those values hang on the overlap, and on giving electrons and holes the same relaxation time.", "The undoped values hang on the overlap, and the coefficient above all on the assumption that electrons and holes have the same relaxation time. At 300, 600 and 900 K the two sets disagree even in its sign, so the bands alone don't settle it.", "The highest power factor is sought among the dopings of 10¹⁷ to 10²¹ per cm³ that give the coefficient the carriers' own sign, and leave the Fermi level within 0.5 eV of the overlap. At 300, 600 and 900 K it is still rising at one of those limits. At 300, 600 and 900 K its coefficient is under 100 μV/K in size, so the carriers' own conduction of heat would leave a poor thermoelectric.", "The remaining notes are on the crystal's structure and ground state.", "The crystal lies 36 meV per atom above another structure of this formula, one from our own calculations in space group P-6m2."]}, "run_times": {"this_property": ["r²SCAN+SOC single point with band energies, 8 runs (6 atoms, 675 k-points): from 12 s (bands at 31 k-points) to 19 s (bands at 152 k-points) on 16 vCPUs (AMD EPYC), summing to 2.2 min.", "Gaussian-process model of a hybrid's correction to the bands, 3 runs: 1 to 2 s each on 4 vCPUs (AMD EPYC), summing to 5 s.", "HSE06+SOC single point with band energies, 2 runs (6 atoms, 100 k-points, light settings): 28 s (bands at 20 k-points) and 41 s (bands at 25 k-points) on 16 vCPUs (AMD EPYC).", "BoltzTraP2, band interpolation and Boltzmann transport (6 atoms, 6 bands, 667 irreducible k-points): 9 s on 4 vCPUs (Intel Xeon).", "BoltzTraP2, band interpolation and search for valleys (6 atoms, 6 bands, 667 irreducible k-points): 10 s on 4 vCPUs (AMD EPYC).", "Together these used 55 vCPU-minutes."]}}